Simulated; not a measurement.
{"formula": "Na2Mn3Br6Cl2", "space_group": "R-3m", "property": "band gap", "method": {"name": "HSE06, without phonons or spin–orbit coupling", "program": "dft"}, "notes": ["Whether the gap is direct is judged in the zone of the magnetic cell, which is twice as large as the crystal's primitive cell and folds its bands.", "Excitations within a partly filled d shell can absorb light far below this gap.", "The remaining notes are on the crystal's structure and ground state.", "r²SCAN+U+rVV10 can choose the wrong magnetic order, or give one to a crystal that really has none."], "caution": "The crystal's structure or ground state is in some doubt; see the notes after the results.", "values": {"band_gap_eV": 4.47, "gap_type": "direct", "least_direct_gap_eV": 4.47, "sizes_of_the_largest_moments_within_atomic_spheres_μB": {"Mn": 4.53}}, "structure": {"cell": {"a": 7.677, "c": 20.893}, "sites": [["Na", "6c", 0, 0, 0.3363], ["Mn", "9d", 0.5, 0, 0.5], ["Br", "18h", 0.1635, 0.8365, 0.2407], ["Cl", "6c", 0, 0, 0.103]], "relaxed_in": "r²SCAN+U+rVV10 (U = 1.7 eV on Mn)", "starting_structure": "a calculated one, made by putting other elements into a structure from the Materials Project or the Crystallography Open Database and relaxing it with the learned potential PET-OMat"}, "ground_state": {"method": "r²SCAN+U+rVV10", "program": "dft", "energy_above_hull_meV_per_atom": 30, "band_gap_eV": 3.79, "magnetic_order": "antiferromagnetic", "kind_of_order_is_decided_in_this_method": false}, "notes_on_the_results": {"notes": ["The remaining notes are on the crystal's structure and ground state.", "The magnetic order is undecided, since the lowest states are too close to rank with confidence.", "The gap depends on the order: in r²SCAN+U+rVV10 and on the same k-points, another state, with a net moment of 15.0 μB per formula unit, has a gap that is 0.09 eV narrower."], "on_the_method": {"known_error": "We have no test on such salts of divalent manganese, and in our tests on ten ionic halides without moments, to which it gave 4 to 6 eV, HSE06 was 1.1 to 2.6 eV narrower than the measured band gap."}}, "run_times": {"this_property": ["HSE06 single point with band energies (26 atoms, 16 k-points, bands at 2 k-points, spin-polarised): 87 s on 32 vCPUs (Intel Xeon)."]}}